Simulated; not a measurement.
{"formula": "ZnCr2S4", "space_group": "Fd-3m", "property": "the elastic constants, and the bulk, shear and Young's moduli, in HSE06", "method": {"name": "small strains in HSE06, starting from the crystal as relaxed in HSE06", "program": "dft", "run_in": "HSE06", "as_run": ["The DFT code strained the relaxed crystal in HSE06. Its stresses aren't corrected for its coarse k-mesh, since r²SCAN may not hold this insulator's state."], "in_general": "The crystal is relaxed in HSE06, with D3 dispersion if its ground state is in HSE06+D3 or has layers, chains or molecules, and strained slightly along each independent direction, in its magnetic order. Each cell's atoms are relaxed on a coarse k-mesh, and r²SCAN's change of stress on a fine one corrects for that, except in magnetic, correlated or nearly gapless insulators. The moduli are Hill's means at 0 K. The DFT code relaxes the crystal and each strained cell's atoms, and gives the stresses. Our own scripts combine them and fit the constants."}, "notes": ["The DFT code strained the relaxed crystal in HSE06. Its stresses aren't corrected for its coarse k-mesh, since r²SCAN may not hold this insulator's state."], "structure": {"origin_choice": 2, "cell": {"a": 10.017}, "sites": [["Zn", "8a", 0.125, 0.125, 0.125], ["Cr", "16d", 0.5, 0.5, 0.5], ["S", "32e", 0.2602, 0.2602, 0.2602]], "relaxed_in": "HSE06", "starting_structure": "a measured one from the Crystallography Open Database"}, "values": {"bulk_modulus_in_HSE06_in_GPa": 96, "shear_modulus_in_HSE06_in_GPa": 47, "Young's_modulus_in_HSE06_in_GPa": 121}, "notes_on_the_results": {"notes": ["Elastic constants in GPa (atoms relaxed under strains of about 1%): C₁₁ = 144, C₁₂ = 71.6, C₄₄ = 55.9.", "A polycrystal, by Hill's mean: bulk modulus 95.6 GPa, shear modulus 46.8 GPa, Young's modulus 121 GPa, Poisson's ratio 0.29."]}, "run_times": {"this_calculation": ["HSE06 relaxation in a fixed cell for the elastic constants, 3 runs (14 atoms, 3×3×3 k-mesh, spin-polarised): from 35 s (1 step) to 6.8 min (7 steps) on 16 vCPUs, summing to 13 min."]}}